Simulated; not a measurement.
{"formula": "Zr3RhPt2ZnAl2", "space_group": "Amm2", "property": "optical response and colour of a metal", "method": {"name": "r²SCAN", "program": "dft", "known_error": "In our tests on 21 metals, its reflectance near 633 nm missed the measured one by 4 percentage points in the median, but by 19 to 28 in copper, TiN and AuAl₂, and in an earlier test by 38 in VN."}, "notes": ["The spectrum is that of independent particles, without local fields or spin–orbit coupling. The free electrons' damping isn't calculated, but taken as 0.1 eV. The transitions between bands are smeared by 0.1 eV, and their lifetimes, which would smooth peaks and dips, are left out.", "A reflectance is a flat surface's at normal incidence, and the colour is that of its mirror reflection in daylight. They and ε are means over polarisations. The film is free-standing and has that mean ε, and the sunlight is AM1.5G. The sphere is far smaller than the wavelength, and a value for a range is a mean over photon energy.", "The lowest plasmon is taken as the first energy at which ε₁ rises through zero with an ε₂ under 2, or under 5 if that zero is sharp. The strongest peak of energy loss can lie far higher. Over 8 eV ε₁ often grazes zero, so the plasmon can be many eV wide, and another zero could have counted. Its energy hasn't been tested against measurement."], "values": {"unscreened_plasma_energy_of_free_electrons_eV": 3.54, "least_unscreened_plasma_energy_over_polarisations_eV": 2.09, "polarisation_of_plasmon_and_onset": "along a", "lowest_plasmon_eV": 16.01, "interband_onset_eV": null, "reflectance_percent": {"450 nm": 48, "550 nm": 56, "633 nm": 56, "650 nm": 55}, "permittivity_at_633_nm": {"ε1": 6.3, "ε2": 28}, "interband_ε2": {"0.5 eV": 60, "0.75 eV": 40, "1 eV": 20, "1.25 eV": 17, "1.5 eV": 21, "2 eV": 27, "3 eV": 15, "5 eV": 9.9}, "colour_CIELAB": {"L*": 80, "a*": -2, "b*": 7, "C*": 7}, "sunlight_absorbed_by_an_opaque_piece_percent": 45, "daylight_through_a_10_nm_film_percent": 19, "width_of_hyperbolic_range_eV": 0.0, "absorption_of_a_small_sphere_in_water_um2_per_um3": {"400 to 700 nm": 13, "700 to 1350 nm": 5.2}, "mean_interband_ε2_from_800_to_2500_nm": 28}, "structure": {"cell": {"a": 3.589, "b": 12.202, "c": 7.172}, "sites": [["Zr", "2a", 0, 0, 0], ["Zr", "4d", 0, 0.1977, 0.3887], ["Rh", "2a", 0, 0, 0.5975], ["Pt", "4e", 0.5, 0.17, 0.0868], ["Zn", "2b", 0.5, 0, 0.3295], ["Al", "4e", 0.5, 0.1252, 0.7205]], "relaxed_in": "r²SCAN", "starting_structure": "a calculated one from the Open Quantum Materials Database"}, "ground_state": {"method": "r²SCAN", "program": "dft", "energy_above_hull_meV_per_atom": 15, "magnetic_order": "none"}, "notes_on_the_results": {"notes": ["The free electrons' plasma energy is 3.54 eV (5.2 along a, 2.1 along b and 2.5 along c). The plasmon is given for light polarised along a, where the crystal conducts best. That polarisation's ε₁ first rises through zero at 1.33 eV, but with an ε₂ of 15 that is too damped to count as a plasmon. The lowest zero that is sharp, or has little loss, is the plasmon at 16.01 eV.", "Up to 8 eV, the mean ε₂ of the transitions between bands has a local peak of 27 at 2.0 eV. For light polarised along a, the ε₂ of the transitions between bands is already over 1 at 0.3 eV, the lowest energy that is looked at, so no onset is given. A clear window, in which it stays under 1 just above the plasmon, is looked for only where the plasmon lies under 5 eV.", "The absorption of a small sphere of it in water has no strong, clear peak between 0.5 and 5 eV, but rises to 51 μm² per μm³ by 5 eV. The sphere's plasmon needs ε₁ near −3.5 and a small ε₂.", "From 2.42 eV to 3.47 eV, ε₁ is negative for one polarisation and positive for another, and that is the widest of several such stretches. But to count as hyperbolic it has to be larger in size than ε₂ in both, and no such range is 0.05 eV wide. Within that stretch it comes nearest at 2.64 eV, where ε is 3.0 + 13i along a, −3.9 + 16i along b and −3.0 + 17i along c."]}, "run_times": {"this_property": ["r²SCAN single point with independent-particle optics (9 atoms, 384 k-points, 96-point k-mesh for the optics, 133 bands, k·p interpolation between the k-points): 67 s on 4 vCPUs (AMD EPYC)."]}}